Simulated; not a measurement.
{"formula": "CrTiIrO6", "space_group": "P4_2nm", "property": "magnetocrystalline anisotropy and orbital moments", "method": {"name": "r²SCAN with spin–orbit coupling, by second variation with a local stand-in for r²SCAN's exchange–correlation kernel in the spins' response", "program": "dft", "known_error": "On insulators with first-row d³ or high-spin d⁵ ions in our tests, it missed the measured anisotropy by up to 0.35 meV per magnetic atom."}, "notes": ["The finest k-mesh has 1,728 points, with 109 empty bands and a smearing of 0.1 eV.", "An element's sites are numbered as they come in the structure.", "The remaining notes are on the crystal's structure and ground state.", "The ground state's two gaps alone don't show whether spin–orbit coupling has inverted the bands.", "The magnetic orders were compared without spin–orbit coupling, which is strong on Ir, and can change which is lowest.", "r²SCAN+U can choose the wrong magnetic order, or give one to a crystal that really has none."], "caution": "Some of these results are doubtful; see the notes after them.", "structure": {"cell": {"a": 4.54, "c": 9.039}, "sites": [["Cr", "2a", 0, 0, 0], ["Ti", "2a", 0, 0, 0.3332], ["Ir", "2a", 0, 0, 0.6645], ["O", "4c", 0.1975, 0.1975, 0.4954], ["O", "4c", 0.1937, 0.1937, 0.8331], ["O", "4c", 0.1981, 0.1981, 0.1653]], "relaxed_in": "r²SCAN+U (U = 1 eV on Cr and 1.4 eV on Ti)", "starting_structure": "a calculated one from the Alexandria database"}, "values": {"anisotropy_constant_MJ_per_m3": null}, "ground_state": {"method": "r²SCAN+U", "program": "dft", "energy_above_hull_meV_per_atom": 40, "magnetic_order": "ferrimagnetic"}, "notes_on_the_results": {"notes": ["None of the figures below is given as a value, since r²SCAN loses the gap that the crystal has in its ground state.", "Spin–orbit coupling is added to the collinear state by second variation. In r²SCAN the spin moments within atomic spheres are Cr 2.14, Ti 0.03, Ir −0.64, O1 −0.11, O2 −0.11, O3 −0.11 μB. This calculation leaves out the U, so its moments and gap differ from the ground state's. The net spin moment gives μ₀M = 0.13 T. The magnetic atoms are taken to be those of Cr and Ir.", "The easy axis comes out as c. Spins at right angles to it, along a, cost 11.12 meV per magnetic atom more, so K = 38.26 MJ/m³, to within about 0.90 from the k-points and their smearing.", "Orbital moments within atomic spheres, in second variation, with the spins along c and then along a, and positive where parallel to the atom's spin: Cr −0.051 and −0.040; Ti 0.009 and 0.010; Ir 0.078 and 0.080; O1 0.011 and 0.010; O2 0.012 and 0.011; O3 0.015 and 0.005 μB.", "In the calculated order, spins are opposed in all of the Cr–Ir pairs at 3.03 Å and in all at 3.54 Å. The real crystal's pattern can be another.", "The remaining notes are on the crystal's structure and ground state.", "The crystal has moments on Ir, which has no U, and in our tests on such compounds so narrow a gap in r²SCAN+U was typically a seventh of HSE06's."]}, "run_times": {"this_property": ["r²SCAN single point with force-theorem magnetic anisotropy (18 atoms, 72 k-points, spin-polarised): 2.2 min on 4 vCPUs (Intel Xeon).", "r²SCAN single point with force-theorem magnetic anisotropy, 2 runs (18 atoms, 216 k-points, spin-polarised): 1.9 min and 3.8 min (1,728-point k-mesh for the non-self-consistent bands) on 16 vCPUs (Intel Xeon).", "pymatgen, Ewald sums of magnetic dipoles: 1 s on 4 vCPUs (AMD EPYC).", "Together these used 99 vCPU-minutes."]}}